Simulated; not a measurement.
{"step": "Ru(CH3)Cp(CO)2* → Ru(CH3)Cp(CO)* + CO*", "covered_by": "H*, 16 in the cell, or 10.1 a nm²", "abbreviations": {"Cp": "cyclopentadienyl, C5H5"}, "face": "Ru(0001)", "about": "Part of a network of reactions for the thermal atomic layer deposition of Ru on itself. The slab was cut from the crystal at rev-vdW-DF2's lattice (a = 2.711, c = 4.276 Å), and is 6.4 Å thick, with its lowest 50% of atoms held. In rev-vdW-DF2's tests of this slab with Cl, CO and an adatom, a finer k-mesh than the energies' moved an energy of adsorption by up to 0.01 eV (0.5%), a wider cell (where the site was the same) by 0.01 eV (0.6%), and more held layers by 0.07 eV (3.3%), where the percentages are of those energies' mean size.", "method": "Plane-wave PAW DFT in our DFT code. rev-vdW-DF2 made the structures and vibrations, from starts that learned potentials proposed, and r²SCAN+rVV10, optB88-vdW and RPBE are single points on those structures. optB88-vdW is close kin to rev-vdW-DF2, so their agreement shows little. RPBE has no dispersion, so it binds large fragments too weakly, to the slab and to each other. A star marks what is adsorbed. Energies are electronic, with no zero-point energy unless they say so. PET-MAD ran with D3 dispersion. The slab is Ru100, with its lowest 50 atoms held, in a cell of 1.59 nm² by 25 Å, with a dipole correction. Its k-mesh is 2×2 shifted for structures and 3×3 shifted for energies, which are extrapolated from a Gaussian smearing of 0.2 eV. Each energy had a search for lower electronic states. rev-vdW-DF2's also tested for a magnet, and the other methods have spin only where it found one. In a bond or a structure the slab's atoms are marked (s) and the layer's (l), and z is from the slab's highest atom under the layer alone. Atoms count as bonded within 1.22 times the sum of their covalent radii plus 0.1 Å, and hollows of different stacking aren't told apart. Wavenumbers are with the slab held still, so by the reduced mass the stretch of a bond to one of its atoms is too low, by up to about half where that atom is much the lighter. The layer is held still too, so the stretch of a heavy atom's bond to one of its light atoms can be several times too low. The layer's copies are spectators, and whatever the equation names is added to them. Every structure has that same count, which stay whole on the slab but are arranged anew, and its energy is taken against the layer alone, as its own search arranged it, which needn't be the lowest way. What is added can squeeze the spectators into the rest of a small cell, which can cost more than on a wide face at this coverage. Only a metal atom that is added, bare or in a complex, may bond to spectators, and not if one of its ligands is their like. Any other bond to one counts as another species, and so as another step. Whether such a layer would form, or last at a process's temperature, isn't tested here. Each reactant and product is at its lowest found, in a cell of its own with the whole layer. But Ru(CH3)Cp(CO)2* was sought by landing the free molecule, so a lower form may lie behind a barrier. A path may pass through such a form, and the values still count from the given one.", "the_layer_alone_in_rev-vdW-DF2": {"copies_by_their_bonds": {"H to 3 Ru": 16}}, "search": "The learned potential PET-MAD began 18 scans and 40 guesses with the bonds half made, tried tops in 64 further arrangements of the spectators, and refined the lowest. DFT tried 3 of its lowest paths, and a lower one may exist. Moves between sites, of the spectators too, are taken to be faster than the step.", "known_errors": ["Against 15 barriers of small molecules on Ru, Rh, Ir and NiAl, derived from measurements (three are those of functionals that match molecular beams, one of them RPBE), the mean absolute error was 0.41 eV (46% of the mean size) in rev-vdW-DF2, 0.50 (55%) in r²SCAN+rVV10, 0.35 (39%) in optB88-vdW and 0.16 (18%) in RPBE. On average rev-vdW-DF2 put the 7 from the gas 0.56 eV (77%) too low, the 5 splittings on the surface 0.29 eV (31%) too low and the 3 recombinations 0.28 eV (22%) too high. In rev-vdW-DF2, 29 differences between them of over 0.2 eV (0.87 on average) were 58% off, and 86% had the right sign. So rev-vdW-DF2 missed our pass mark (0.2 eV and 25%, with differences under 50% off and 85% right in sign). RPBE met it. Trends between faces are barely tested. No measured case had a halogen, a precursor or a large ligand, or was on Mo or a silicide.", "In all 26 whole reactions that were checked against tabulated enthalpies (of metal halides, carbonyls and RuO₄), all four methods put the way from the gaseous precursor to the film too far uphill, by a mean 1.6 to 1.9 eV a molecule (47% to 57% of the mean size). Their spread doesn't show this error, and how it's shared among the steps is unknown.", "That check is of clean faces. Among spectators only two values were checked, water's binding among O on Ru and CO's barrier to burning among O on Rh (with 0.44 of a layer, against the measured 0.5), and the mean absolute error was 0.18 eV (20% of the mean size) in rev-vdW-DF2, 0.33 (37%) in r²SCAN+rVV10, 0.18 (21%) in optB88-vdW and 0.27 (30%) in RPBE. These are too few for a pass.", "A lower arrangement may exist. A fragment that is no step's reactant has seldom had such a start.", "Of 161 random states and tops on covered faces, a search twice as long from another seed found one lower by over 0.1 eV for 29 (18%), by 1.12 eV at most, and only a higher one for 25. It found one for 1 of the 2 that had none.", "In 14 random cases with no spin in the narrower cells, VASP's r²SCAN+rVV10 gave the saddles' heights over their two ends within 0.008 eV of this program's on average (1.0% of their mean size), and 0.04 eV at worst."], "outcome": "The top is a saddle that was converged on DFT's forces, with a negative curvature along its mode. DFT relaxations from its two sides gave the structures before and after it. Those could stop at 0.05 eV/Å, so either may be a shelf and no true minimum.", "top_above_the_reactants_eV": {"covered": {"rev-vdW-DF2": 0.26, "r²SCAN+rVV10": 0.27, "optB88-vdW": 0.16, "RPBE": 0.12, "range": "0.15 eV, 74% of their mean size (0.11 eV without RPBE)"}, "clean": {"rev-vdW-DF2": 0.19, "r²SCAN+rVV10": 0.21, "optB88-vdW": 0.07, "RPBE": -0.02}}, "top_above_the_free_molecule_eV": {"covered": {"rev-vdW-DF2": -2.24, "r²SCAN+rVV10": -2.7, "optB88-vdW": -2.19, "RPBE": 0.08, "range": "2.78 eV, 154% of their mean size (0.51 eV without RPBE)", "signs": "differ, but only by RPBE's"}, "clean": {"rev-vdW-DF2": -2.64, "r²SCAN+rVV10": -3.13, "optB88-vdW": -2.58, "RPBE": -0.44}}, "rise_of_the_top_from_the_clean_face_eV": {"rev-vdW-DF2": 0.4, "r²SCAN+rVV10": 0.43, "optB88-vdW": 0.39, "RPBE": 0.51, "range": "0.12 eV, 28% of their mean size (0.04 eV without RPBE)", "signs": "agree"}, "entrance": "PET-MAD pressed the molecule through the layer onto the slab and lifted it off in several ways, and DFT relaxed only the highest point of the lowest one or two, with the height of its centre held and springs that keep its bonds from stretching far, which can raise it. A point whose layer then moved by over 0.8 Å is passed over, so the easiest way in may be lower. It lay 2.0 Å from the slab, and at -0.58 eV against the free molecule in rev-vdW-DF2. So no clear barrier over the gas was seen, but the potential may hide one further in. The layer moved by up to 0.3 Å in that relaxation, so a point further in may lie higher.", "rates": {"about": "By transition-state theory, at kT/h over the highest in free energy of the top and the two sides, with no tunnelling, diffusion or count of equivalent paths. Where two fragments meet, a constant is per site, and is to be multiplied by both coverages. The adsorbate's atoms vibrate harmonically on a rigid slab, with imaginary modes and those under 50 cm⁻¹ raised to that, which understates the entropy of what is loosely bound. They leave out the layer's own vibrations and the entropy of its arrangements. The products apart have no energy here, so no rise to them is counted.", "°C": [200, 300, 400], "forward": {"rev-vdW-DF2_zero_point_change_to_the_top_eV": -0.02, "rev-vdW-DF2_prefactor_over_the_top_at_300_°C_per_s": "1.2e+13", "log10_rate_constant_per_s": {"rev-vdW-DF2": [10.4, 10.9, 11.3], "r²SCAN+rVV10": [10.4, 10.9, 11.2], "optB88-vdW": [11.5, 11.9, 12.1], "RPBE": [11.9, 12.2, 12.3], "range": [1.5, 1.3, 1.1], "range_without_RPBE": [1.1, 1.0, 0.9]}}, "from_the_gas": {"about": "Of an ideal gas that is trapped at every collision, and then either leaves or takes this step, on 15 sites a nm². It assumes a free way to where the path begins, which may be a ready hole in the layer, so the real chance may be orders of magnitude lower.", "collisions_per_site_and_s_at_10_Pa": [5200.0, 4800.0, 4400.0], "log10_chance_per_collision_if_the_way_in_is_free": {"rev-vdW-DF2": [0.0, 0.0, 0.0], "r²SCAN+rVV10": [0.0, 0.0, 0.0], "optB88-vdW": [0.0, 0.0, 0.0], "RPBE": [-7.5, -7.3, -7.1], "range": [7.5, 7.3, 7.1], "range_without_RPBE": [0.0, 0.0, 0.0]}}}, "in_rev-vdW-DF2": {"apart": {"Ru(CH3)Cp(CO)2*": "Ru to 3 Ru; C to 3 Ru (×2); O to 1 Ru (×2)"}, "along_the_path": {"before": {"eV_against_the_top_on_the_structures_mesh": -0.04, "parting_Ru1–C16_Å": 2.19, "bonded": "Ru to 2 Ru; C to 1 Ru (×2); O to 1 Ru"}, "top": {"eV_against_the_top_on_the_structures_mesh": 0.0, "parting_Ru1–C16_Å": 2.66, "bonded": "Ru to 3 Ru; C to 1 Ru (×2); O to 1 Ru"}, "after": {"eV_against_the_top_on_the_structures_mesh": -0.33, "parting_Ru1–C16_Å": 3.29, "bonded": "Ru to 3 Ru; H to 1 Ru; C to 3 Ru; C to 1 Ru"}}, "at_the_top": {"bonds_to_the_slab_Å": {"Ru1–Ru(s)": [2.68, 2.8, 3.05], "C16–Ru(s)": [1.89], "C18–Ru(s)": [2.02], "O19–Ru(s)": [2.35]}, "own_bonds_Å": {"Ru1–C2": 2.19, "Ru1–C6": 2.26, "Ru1–C8": 2.33, "C6–C8": 1.42, "Ru1–C10": 2.31, "C8–C10": 1.43, "Ru1–C12": 2.21, "C10–C12": 1.44, "Ru1–C14": 2.19, "C6–C14": 1.43, "C12–C14": 1.43, "C16–O17": 1.18, "Ru1–C18": 1.94, "C18–O19": 1.22}, "bader_charge_e": -0.46, "bader_charges_e": {"Ru1": 0.62, "C2": -0.16, "C6": -0.07, "C8": -0.08, "C10": -0.12, "C12": -0.09, "C14": -0.09, "C16": 0.74, "O17": -1.13, "C18": 0.62, "O19": -1.11}, "work_function_eV": {"the_layer_alone": 5.28, "with_it": 4.6}, "wavenumbers_cm-1": "63i 50 64 68 72 85 114 124 153 212 228 248 273 307 317 336 357 403 428 444 455 470 546 565 578 757 774 808 814 816 824 841 888 915 985 991 1036 1046 1103 1195 1238 1331 1345 1377 1400 1405 1410 1562 1822 2814 3002 3076 3108 3128 3140 3146 3157", "to_the_nearest_spectators_Å": ["H11–H(l) 2.32", "O19–H(l) 2.59", "C16–H(l) 2.68"], "structure_Å": "Ru1 0.00 0.00 2.38; C2 -0.45 -2.00 3.15; H3 -1.42 -1.99 3.65; H4 0.35 -2.29 3.83; H5 -0.49 -2.76 2.34; C6 -0.67 0.59 4.46; H7 -1.30 -0.07 5.05; C8 -1.14 1.62 3.61; H9 -2.18 1.89 3.44; C10 -0.01 2.24 2.98; H11 -0.03 3.13 2.36; C12 1.17 1.55 3.44; H13 2.19 1.78 3.15; C14 0.76 0.53 4.37; H15 1.42 -0.14 4.91; C16 -2.52 -0.61 1.80; O17 -3.18 -0.70 2.77; C18 1.47 -1.14 1.83; O19 2.25 -2.00 2.21; Ru(s) -1.63 -0.45 0.14; Ru(s) -0.26 1.87 -0.02; Ru(s) 1.11 -0.42 -0.02; Ru(s) 2.44 -2.76 -0.01; H(l) -0.26 5.04 1.07; H(l) 3.90 -3.62 1.02; H(l) -4.34 1.19 1.01"}}, "doubts": ["Some of these results are doubtful; see the notes after them."], "notes_on_the_results": {"doubts": ["On PET-MAD 16 of 112 starts of Ru(CH3)Cp(CO)2* on the clean face broke up, so it may split as it lands. Its state is only the lowest that stayed whole."]}, "run_times": ["a search for a fragment's layers with the learned potential PET-MAD (138 atoms): 2,236 s on 16 vCPUs (AMD EPYC).", "anneals by molecular dynamics, and relaxations with a learned potential, and not DFT (116 atoms): 110 s on one shared H100.", "relaxations with a learned potential, and not DFT (116 atoms): 1 s on one shared H100.", "rev-vdW-DF2 relaxation of a slab in our DFT code, 5 runs (116 atoms): 65 to 123 s each on 16 vCPUs (AMD EPYC).", "rev-vdW-DF2 single point on a slab in our DFT code, with a search for lower electronic states, 4 runs (116 to 135 atoms): 39 to 1,225 s each on 16 vCPUs (AMD EPYC).", "a search for a fragment's poses with the learned potential PET-MAD (119 atoms): 1,992 s on 16 vCPUs (Intel Xeon).", "a search for a step's saddles with the learned potential PET-MAD, 2 runs (119 to 135 atoms): 1,547 to 2,248 s each on 16 vCPUs (AMD EPYC, Intel Xeon).", "a search for a fragment's poses among spectators with the learned potential PET-MAD (135 atoms): 1,352 s on 16 vCPUs (Intel Xeon).", "rev-vdW-DF2 search for a saddle and its ends in our DFT code, with the learned potential PET-MAD choosing the steps (135 atoms): 1,926 s on 16 vCPUs (AMD EPYC).", "r²SCAN+rVV10 single point on a slab in our DFT code, with a search for lower electronic states, 2 runs (116 to 135 atoms): 365 to 654 s each on 16 vCPUs (AMD EPYC, Intel Xeon).", "optB88-vdW single point on a slab in our DFT code, with a search for lower electronic states, 2 runs (116 to 135 atoms): 90 to 142 s each on 16 vCPUs (AMD EPYC).", "RPBE single point on a slab in our DFT code, with a search for lower electronic states, 2 runs (116 to 135 atoms): 61 to 125 s each on 16 vCPUs (AMD EPYC).", "rev-vdW-DF2 force constants of an adsorbate by finite differences in our DFT code, 4 runs (135 atoms): 1,187 to 4,876 s each on 16 vCPUs (AMD EPYC, Intel Xeon)."]}